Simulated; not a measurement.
{"formula": "BaCoOS", "space_group": "Cmcm", "property": "core-level binding energy in X-ray photoemission", "of": {"line": "S 2p3/2"}, "method": {"name": "HSE06 without the valence electrons' spin–orbit coupling, with a core electron taken out of one atom in a supercell of 32 atoms, and the valence electrons relaxed (ΔSCF)", "program": "dft", "known_error": "In our tests without moments, this calculation in HSE06 missed 25 measured lines of B to Ti by 0.45 eV on average, mostly on the low side."}, "notes": ["The spins were started in the crystal's antiferromagnetic order.", "Counted from the valence band's top, an energy tells as much of that top as of the atom's charge, and a spectrum that is counted from the Fermi level would lie higher.", "The energies are the calculation's own, with no measured line to set their scale. In the supercell, the DFT code's search for a lower state of the electrons was off. Satellites, vibrations and surfaces are left out.", "The remaining notes are on the crystal's structure and ground state.", "r²SCAN can choose the wrong magnetic order, or give one to a crystal that really has none.", "r²SCAN puts the magnetic metals Cr, Fe and Co too low in energy beside many of their compounds, so this crystal's energy above the hull may be too high."], "caution": "The crystal's structure or ground state is in some doubt; see the notes after the results.", "values": {"binding_energy_from_the_valence_band_top_eV": 159.85, "counted_from": "the valence band's top"}, "structure": {"cell": {"a": 3.961, "b": 12.708, "c": 6.089}, "sites": [["Ba", "4c", 0, 0.386, 0.25], ["Co", "4c", 0, 0.0939, 0.25], ["O", "4a", 0, 0, 0], ["S", "4c", 0, 0.6874, 0.25]], "relaxed_in": "r²SCAN", "starting_structure": "a calculated one from the Materials Project"}, "ground_state": {"method": "r²SCAN", "program": "dft", "energy_above_hull_meV_per_atom": 15, "magnetic_order": "antiferromagnetic"}, "notes_on_the_results": {"notes": ["The same calculation in plain r²SCAN gives 162.96 eV. Part of that difference is the core's own, and alike in all of the element's crystals.", "The hole leaves the supercell charged. The DFT code adds 0.38 eV for its periodic images, with the electrons' permittivity of 6.1 to 7.0 that it gives in PBEsol+U.", "The remaining notes are on the crystal's structure and ground state.", "Without a U, the gap in r²SCAN of a compound with moments on an open d shell can be several times too narrow."]}, "run_times": {"this_property": ["HSE06 single point (16 atoms, 36 k-points, spin-polarised): 37 s on 16 vCPUs (Intel Xeon).", "PBEsol+U DFPT permittivity and Born charges with their ground state (16 atoms, 60 k-points, further k-points of its own for the field's response, spin-polarised): 60 s on 16 vCPUs (Intel Xeon).", "pydefect, image-charge correction: 2 s on 4 vCPUs (AMD EPYC).", "HSE06 ΔSCF core-level binding energy from a ground state and a core-hole run (32 atoms, 18 k-points, spin-polarised): 19 min on 32 vCPUs (AMD EPYC).", "r²SCAN single point (16 atoms, 36 k-points, spin-polarised): 10 s on 4 vCPUs (AMD EPYC).", "r²SCAN ΔSCF core-level binding energy from a ground state and a core-hole run (32 atoms, 18 k-points, spin-polarised): 1.9 min on 16 vCPUs (AMD EPYC).", "Together these used 11 vCPU-hours."]}}